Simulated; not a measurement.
{"step": "O2* → 2 O*", "covered_by": "O*, 13 in the cell, or 13.4 a nm²", "face": "CsCl-type RuSi(110)", "about": "Part of a network of reactions for the thermal atomic layer deposition of RuSi on itself. The slab was cut from the crystal at rev-vdW-DF2's lattice (a = 2.931 Å), and is 6.3 Å thick, with its lowest 50% of atoms held and Ru and Si outermost. In rev-vdW-DF2 it had the lowest surface energy of 8 endings of 5 low-index faces that aren't polar, each in its smallest cell, at chemical potentials midway between those of the film's equilibria with its two neighbouring solids. In rev-vdW-DF2's tests of this slab with Cl, CO and an adatom, a finer k-mesh than the energies' moved an energy of adsorption by up to 0.03 eV (1.5%), a wider cell (where the site was the same) by 0.02 eV (1.1%), and more held layers by 0.04 eV (2.2%), where the percentages are of those energies' mean size. The film is taken to be this form of the crystal, though it may grow in another, or be amorphous.", "method": "Plane-wave PAW DFT in our DFT code. rev-vdW-DF2 made the structures and vibrations, from starts that learned potentials proposed, and r²SCAN+rVV10, optB88-vdW and RPBE are single points on those structures. optB88-vdW is close kin to rev-vdW-DF2, so their agreement shows little. RPBE has no dispersion, so it binds large fragments too weakly, to the slab and to each other. A star marks what is adsorbed. Energies are electronic, with no zero-point energy unless they say so. PET-MAD ran with D3 dispersion. The slab is Ru32Si32, with its lowest 32 atoms held, in a cell of 0.97 nm² by 22.5 Å, with a dipole correction. Its k-mesh is 2×2 shifted for structures and 3×3 for energies, which are extrapolated from a Gaussian smearing of 0.2 eV. Each energy had a search for lower electronic states. rev-vdW-DF2's also tested for a magnet, and the other methods have spin only where it found one. In a bond or a structure the slab's atoms are marked (s) and the layer's (l), and z is from the slab's highest atom under the layer alone. Atoms count as bonded within 1.22 times the sum of their covalent radii plus 0.1 Å, and hollows of different stacking aren't told apart. Wavenumbers are with the slab held still, so by the reduced mass the stretch of a bond to one of its atoms is too low, by up to about half where that atom is much the lighter. The layer is held still too, so the stretch of a heavy atom's bond to one of its light atoms can be several times too low. The layer's copies are spectators, and whatever the equation names is added to them. Every structure has that same count, which stay whole on the slab but are arranged anew, and its energy is taken against the layer alone, as its own search arranged it, which needn't be the lowest way. What is added can squeeze the spectators into the rest of a small cell, which can cost more than on a wide face at this coverage. Only a metal atom that is added, bare or in a complex, may bond to spectators, and not if one of its ligands is their like. Any other bond to one counts as another species, and so as another step. Whether such a layer would form, or last at a process's temperature, isn't tested here. Each reactant and product is at its lowest found, in a cell of its own with the whole layer. But O2* was sought by landing the free molecule, so a lower form may lie behind a barrier. A path may pass through such a form, and the values still count from the given one.", "the_layer_alone_in_rev-vdW-DF2": {"copies_by_their_bonds": {"O to 2 Ru and 1 Si": 5, "O to 2 Si": 5, "O to 1 Ru and 2 Si": 2, "O to 1 Ru and 1 Si": 1}, "copies_under_a_slab_atom": 1, "it_rebuilds_the_face": "It moves atoms of the slab by up to about 1.5 Å."}, "search": "The learned potential PET-MAD began 18 scans and 40 guesses with the bonds half made, tried tops in 112 further arrangements of the spectators, and refined the lowest. DFT tried 3 of its lowest paths, and a lower one may exist. Moves between sites, of the spectators too, are taken to be faster than the step.", "known_errors": ["Against 15 barriers of small molecules on Ru, Rh, Ir and NiAl, derived from measurements (three are those of functionals that match molecular beams, one of them RPBE), the mean absolute error was 0.41 eV (46% of the mean size) in rev-vdW-DF2, 0.50 (55%) in r²SCAN+rVV10, 0.35 (39%) in optB88-vdW and 0.16 (18%) in RPBE. On average rev-vdW-DF2 put the 7 from the gas 0.56 eV (77%) too low, the 5 splittings on the surface 0.29 eV (31%) too low and the 3 recombinations 0.28 eV (22%) too high. In rev-vdW-DF2, 29 differences between them of over 0.2 eV (0.87 on average) were 58% off, and 86% had the right sign. So rev-vdW-DF2 missed our pass mark (0.2 eV and 25%, with differences under 50% off and 85% right in sign). RPBE met it. Trends between faces are barely tested. No measured case had a halogen, a precursor or a large ligand, or was on Mo or a silicide.", "That check is of clean faces. Among spectators only two values were checked, water's binding among O on Ru and CO's barrier to burning among O on Rh (with 0.44 of a layer, against the measured 0.5), and the mean absolute error was 0.18 eV (20% of the mean size) in rev-vdW-DF2, 0.33 (37%) in r²SCAN+rVV10, 0.18 (21%) in optB88-vdW and 0.27 (30%) in RPBE. These are too few for a pass.", "A lower arrangement may exist. A fragment that is no step's reactant has seldom had such a start.", "Of 161 random states and tops on covered faces, a search twice as long from another seed found one lower by over 0.1 eV for 29 (18%), by 1.12 eV at most, and only a higher one for 25. It found one for 1 of the 2 that had none.", "In 14 random cases with no spin in the narrower cells, VASP's r²SCAN+rVV10 gave the saddles' heights over their two ends within 0.008 eV of this program's on average (1.0% of their mean size), and 0.04 eV at worst."], "outcome": "On the lowest proposed path DFT couldn't converge this step's saddle, so the barrier is only an estimate, which may be too high or too low. The top is no stationary point: DFT relaxed it with its reacting coordinates held where PET-MAD's path was highest, and with springs on any other bond within the adsorbate that was about to part. ", "top_above_the_free_molecule_eV": {"clean": {"rev-vdW-DF2": -1.6, "r²SCAN+rVV10": -1.55, "optB88-vdW": -1.65, "RPBE": -0.77}}, "top_above_the_products_eV": {"clean": {"rev-vdW-DF2": 3.71, "r²SCAN+rVV10": 4.03, "optB88-vdW": 3.77, "RPBE": 3.43}}, "reaction_energy_eV": {"covered": {"rev-vdW-DF2": -3.61, "r²SCAN+rVV10": -3.95, "optB88-vdW": -3.21, "RPBE": -2.84, "range": "1.11 eV, 33% of their mean size (0.74 eV without RPBE)", "signs": "agree"}}, "in_rev-vdW-DF2": {"apart": {"O2*": "O to 1 Si (×2)", "O*": "O to 2 Si"}, "at_the_top": {"bonds_to_the_slab_Å": {"O1–Si(s)": [1.68], "O2–Si(s)": [1.72]}, "own_bonds_Å": {"O1–O2": 1.49}, "bader_charge_e": -1.59, "bader_charges_e": {"O1": -0.8, "O2": -0.79}, "work_function_eV": {"the_layer_alone": 5.73, "with_it": 5.91}, "wavenumbers_cm-1": "183 263 304 559 621 782", "to_the_nearest_spectators_Å": ["O1–O(l) 2.67", "O2–O(l) 2.68", "O1–O(l) 2.70"], "structure_Å": "O1 0.00 0.00 1.58; O2 1.41 0.08 1.10; Si(s) -0.93 0.95 0.56; Si(s) 1.63 -1.11 -0.12; O(l) -0.40 0.68 -0.97; O(l) 0.76 -2.43 0.43; O(l) -2.48 0.32 0.57"}}, "notes": ["The clean face's top is no saddle."], "doubts": ["The barrier to getting through the layer from the gas has no estimate here, and may be what limits this step.", "Some of these results are doubtful; see the notes after them."], "notes_on_the_results": {"doubts": ["O2*, with the layer, moves an atom of the slab by about 1.98 Å, so it doesn't simply lie on the face as that was cut.", "In rev-vdW-DF2 1 of 4 starts of O2* didn't stay as they were.", "On PET-MAD 7 of 56 starts of O2* broke up, so it may split where it reaches the slab, as most of those starts put it in a ready hole in the layer. Its state is only the lowest that stayed whole.", "O*, with the layer, moves an atom of the slab by about 2.04 Å, so it doesn't simply lie on the face as that was cut.", "The top, with the layer, moves an atom of the slab by about 1.99 Å, so it doesn't simply lie on the face as that was cut."]}, "run_times": ["a search for a fragment's layers with the learned potential PET-MAD (84 atoms): 2,364 s on 16 vCPUs (AMD EPYC).", "anneals by molecular dynamics, and relaxations with a learned potential, and not DFT (77 atoms): 100 s on one shared H100.", "relaxations with a learned potential, and not DFT (77 atoms): 2 s on one shared H100.", "rev-vdW-DF2 relaxation of a slab in our DFT code, 5 runs (77 atoms): 63 to 105 s each on 16 vCPUs (AMD EPYC).", "rev-vdW-DF2 single point on a slab in our DFT code, with a search for lower electronic states, 3 runs (77 to 79 atoms): 18 to 269 s each on 16 vCPUs (AMD EPYC).", "a search for a fragment's poses with the learned potential PET-MAD (66 atoms): 218 s on 16 vCPUs (AMD EPYC).", "a search for a step's saddles with the learned potential PET-MAD, 2 runs (66 to 79 atoms): 731 to 1,799 s each on 16 vCPUs (AMD EPYC).", "a search for a fragment's poses among spectators with the learned potential PET-MAD (79 atoms): 390 s on 16 vCPUs (AMD EPYC).", "rev-vdW-DF2 search for a saddle and its ends in our DFT code, with the learned potential PET-MAD choosing the steps (79 atoms): 1,488 s on 16 vCPUs (AMD EPYC).", "r²SCAN+rVV10 single point on a slab in our DFT code, with a search for lower electronic states, 2 runs (77 to 79 atoms): 147 to 161 s each on 16 vCPUs (AMD EPYC).", "optB88-vdW single point on a slab in our DFT code, with a search for lower electronic states, 2 runs (77 to 79 atoms): 37 to 42 s each on 16 vCPUs (AMD EPYC).", "RPBE single point on a slab in our DFT code, with a search for lower electronic states, 2 runs (77 to 79 atoms): 32 to 46 s each on 16 vCPUs (AMD EPYC).", "rev-vdW-DF2 force constants of an adsorbate by finite differences in our DFT code (79 atoms): 173 s on 16 vCPUs (AMD EPYC)."]}